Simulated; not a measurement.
{"formula": "Ag2ScGaSe4", "space_group": "I-4", "property": "surface energy and band edges", "of": {"face": "(1 0 1)", "terminations": ["Ag, with Se at 0.57 Å beneath it as cut", "Se, with Ga at 0.57 Å beneath it as cut"]}, "method": {"name": "r²SCAN+rVV10 on a slab, with HSE06 for the band edges that are marked so", "program": "dft", "known_error": "In our tests on ten faces, ionisation energies were on average 0.4 eV off in HSE06 and 0.8 in r²SCAN, and up to 1.1 and 1.7 too low (MgO), and seven faces' affinities 0.3 and 0.4 eV off on average, and up to 0.9 and 1.2; the surface energy is untested."}, "notes": ["The cut breaks 7.7 Ag–Se (2.63 to 2.65 Å) and 2.6 Ga–Se (2.41 Å) bonds per nm², for the two new faces together.", "The slab's two sides differ, so its energy and stress are their means, and any pair of numbers is in the order of the terminations.", "The slab is bare and stoichiometric. A learned potential (PET-OMat) chose its cut and starting positions, from which r²SCAN+rVV10 relaxed it, with its middle held. A reconstruction may have been missed.", "The remaining notes are on the crystal's structure and ground state.", "r²SCAN+rVV10 puts Cu's and Ag's filled d levels too high, so such a compound's gap is typically 0.6 to 1.1 eV too narrow, and can close."], "caution": "Some of these results are doubtful; see the notes after them.", "values": {"mean_surface_energy_J_per_m2": 0.45, "ionisation_energy_eV": [6.16, 6.22], "electron_affinity_eV": [4.36, 4.42], "ionisation_energy_hse06_eV": [6.53, 6.62], "electron_affinity_hse06_eV": [4.08, 4.16], "mean_tensile_surface_stress_averaged_over_directions_N_per_m": 0.2, "outer_atoms_move_out_from_slab_middle_A": [{"Ag": -1.02}, {"Se": -0.21}]}, "structure": {"cell": {"a": 5.967, "c": 11.615}, "sites": [["Ag", "2a", 0, 0, 0], ["Ag", "2c", 0, 0.5, 0.25], ["Sc", "2b", 0, 0, 0.5], ["Ga", "2d", 0, 0.5, 0.75], ["Se", "8g", 0.2278, 0.263, 0.63]], "relaxed_in": "r²SCAN+rVV10", "starting_structure": "a calculated one from the Alexandria database", "slab": {"atoms": 32, "thickness_A": 21.2, "surface_cell": {"a": 5.97, "b": 7.18, "gamma": 114.6}}}, "ground_state": {"method": "r²SCAN+rVV10", "program": "dft", "energy_above_hull_meV_per_atom": 101, "magnetic_order": "none"}, "notes_on_the_results": {"notes": ["Relaxing forms new Ag–Ag bonds of 2.86 Å.", "It moves Ag atoms by up to 1.2 Å, so the values are of a face that has rearranged, and may no longer end as it was cut."]}, "run_times": {"this_property": ["The learned potential PET-OMat, first guess at the structure, which DFT may not use (8 atoms): 10 s on 4 vCPUs (AMD EPYC).", "The learned potential PET-OMat, screening and relaxations of candidate slabs, 3 runs (at most 128 atoms): from 90 s (1 face) to 7.6 min (14 faces) on 16 vCPUs (AMD EPYC), summing to 11 min.", "r²SCAN+rVV10 single point, 12 runs (cell with vacuum): from 13 s (32 atoms, 12 k-points) to 90 s (64 atoms, 8 k-points) on 16 vCPUs, summing to 7.5 min.", "r²SCAN+rVV10 single point, 5 runs: from 11 s (8 atoms, 60 k-points) to 41 s (24 atoms, 4 k-points, cell with vacuum) on 4 vCPUs, summing to 2.2 min.", "r²SCAN+rVV10 relaxation in a fixed cell, 8 runs (cell with vacuum): from 21 s (24 atoms, 9 k-points, 6 steps) to 2.9 min (40 atoms, 9 k-points, 11 steps) on 16 vCPUs, summing to 9.6 min.", "r²SCAN+rVV10 single point with band energies, 4 runs (cell with vacuum): from 44 s (40 atoms, 9 k-points, bands at 20 k-points) to 3.7 min (64 atoms, 8 k-points, bands at 22 k-points) on 16 vCPUs, summing to 8.1 min.", "r²SCAN+rVV10 single point with band energies, 2 runs (8 atoms, bands at 1 k-point): 7 s (32 k-points) and 12 s (4×4×4 k-mesh) on 4 vCPUs.", "HSE06 single point with band energies (8 atoms, 4×4×4 k-mesh, bands at 2 k-points): 31 s on 16 vCPUs (AMD EPYC).", "HSE06 single point, 2 runs (24 atoms, cell with vacuum): 66 s (4 k-points) and 1.9 min (6 k-points) on 16 vCPUs (Intel Xeon).", "Together these used 11 vCPU-hours.", "These runs were for 4 cuts of its faces together."]}}